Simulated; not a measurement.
{"formula": "Ge7Si9", "space_group": "Pm", "property": "point defect", "of": {"defect": "C on Ge's site", "site": ["Ge", "1b", 0.3837, 0.5, 0.9964]}, "method": {"name": "r²SCAN supercell at one k-point, searched from several starting structures in PBEsol, corrected for its size, and set against HSE06's band edges", "program": "VASP 6.6.1, with our DFT code for the band edges and the permittivity, and pydefect 0.10.1 for the correction"}, "notes": ["Charges from +2 to −2 were calculated, in a supercell of 96 atoms whose images lie 11.1 Å apart. There, at one mean-value k-point, away from Γ, VASP relaxed 15 defect structures with PBEsol, and then, with r²SCAN, the best at each charge that the defect held. A relaxation stops, often at its first step in the second functional, once it is predicted to gain under 4 meV more in the first or 8 meV in the second, and that gain is counted. One that runs out of steps may have up to 50 meV left. The size correction (after Kumagai and Oba) uses a static permittivity of 13.1. Of three sites it is on the one that is lowest at a charge of 0, by 0.09 and 0.34 eV in PBEsol. Its other charges were started only there, and on another site its levels may differ. Of the 14 sites that Ge has, only three were calculated.", "An electron that might trap itself beside it wasn't sought. Only the nearest neighbours are listed, so longer bonds may be left out."], "values": {"host_band_gap_eV": 0.99, "stable_charges": [0], "transition_levels": [], "formation_energy_with_fermi_level_at_valence_band_top_eV": {"0": 2.4}, "formation_energy_with_fermi_level_in_mid_gap_eV": 2.4, "growth_for_these_energies": {"favours_the_defect": "most", "chemical_potentials_from_elements_at_0_K_eV": {"C": -0.6, "Ge": 0.0}, "in_equilibrium_with": ["the phases into which the crystal would decompose, in its place", "elemental Ge", "elemental Si", "solid SiC from the Materials Project"]}}, "structure": {"cell": {"a": 11.069, "b": 3.915, "c": 15.656, "beta": 90}, "sites": [["Ge", "1a", 0, 0, 0], ["Ge", "1a", 0.0033, 0, 0.4967], ["Ge", "1a", 0.0076, 0, 0.2487], ["Ge", "1a", 0.1261, 0, 0.6267], ["Ge", "1a", 0.1308, 0, 0.8733], ["Ge", "1a", 0.4998, 0, 0.4986], ["Ge", "1a", 0.6266, 0, 0.6267], ["Ge", "1a", 0.6306, 0, 0.3724], ["Ge", "1b", 0.253, 0.5, 0.1226], ["Ge", "1b", 0.2568, 0.5, 0.6262], ["Ge", "1b", 0.3813, 0.5, 0.2502], ["Ge", "1b", 0.3837, 0.5, 0.9964], ["Ge", "1b", 0.7574, 0.5, 0.625], ["Ge", "1b", 0.8768, 0.5, 0.2483], ["Si", "1a", 0.1286, 0, 0.1228], ["Si", "1a", 0.1329, 0, 0.3737], ["Si", "1a", 0.5038, 0, 0.7532], ["Si", "1a", 0.5066, 0, 0.2467], ["Si", "1a", 0.5094, 0, 0.9981], ["Si", "1a", 0.6292, 0, 0.123], ["Si", "1a", 0.6314, 0, 0.8745], ["Si", "1a", 1.0005, 0, 0.7511], ["Si", "1b", 0.2536, 0.5, 0.3751], ["Si", "1b", 0.2565, 0.5, 0.8725], ["Si", "1b", 0.3753, 0.5, 0.4983], ["Si", "1b", 0.3824, 0.5, 0.7516], ["Si", "1b", 0.751, 0.5, 0.1225], ["Si", "1b", 0.7534, 0.5, 0.874], ["Si", "1b", 0.7551, 0.5, 0.3749], ["Si", "1b", 0.8739, 0.5, 0.9989], ["Si", "1b", 0.8781, 0.5, 0.4972], ["Si", "1b", 0.8799, 0.5, 0.7521]], "relaxed_in": "r²SCAN", "starting_structure": "a calculated one from the Open Quantum Materials Database"}, "ground_state": {"method": "r²SCAN", "program": "our DFT code", "energy_above_hull_meV_per_atom": 9, "magnetic_order": "none"}, "notes_on_the_results": {"notes": ["Aligned by the mean electrostatic potential, HSE06's valence-band top lies 0.20 eV below r²SCAN's, and its conduction-band bottom 0.13 eV above r²SCAN's, whose gap is 0.66 eV with the supercell's settings. Unless it is said below, a deep level stays put while those edges move, so its depth changes by that edge's shift.", "The defect is neutral at every Fermi level, with no level in the gap.", "At a charge of 0, it has 3 Si at 2.00 Å and 1 Ge at 2.15 Å, where Ge had 3 Si at 2.40 Å and 1 Ge at 2.45 Å.", "These energies put the crystal 9 meV per atom above its competing phases of other formulas, which is within the functional's error, so it is taken as level with them, which narrows the chemical potentials' range or fixes them.", "The remaining notes are on the crystal's structure and ground state.", "At its size, the gap in r²SCAN is typically 20 to 40% too narrow, by our tests, and can be under half the real one."], "on_the_method": {"known_error": "This sort of defect wasn't checked systematically, but donors' levels deeper than 0.1 eV were 0.4 eV from measured ones on average, and anion vacancies' 0.6 eV; formation energies were 0.5 eV off for Schottky and Frenkel pairs, nearly all in halides, and a like calculation of neutral oxygen vacancies was 0.8 eV off."}}, "run_times": {"this_property": ["Our DFT code, r²SCAN single point (32 atoms, 12 k-points): 28 s on 4 vCPUs (Intel Xeon).", "Our DFT code, HSE06 single point with band energies (32 atoms, 18 k-points, bands at 5 k-points): 6.2 min on 32 vCPUs (Intel Xeon).", "Our DFT code, r²SCAN single point with band energies (32 atoms, 36 k-points, bands at 4 k-points): 14 s on 16 vCPUs (Intel Xeon).", "Our DFT code, r²SCAN DFPT Γ-point phonons, permittivity and Born charges with their ground state (32 atoms, 36 k-points, 144-point k-mesh for the field's response in a reduced basis): 2.4 h on 16 vCPUs (Intel Xeon).", "Our DFT code, r²SCAN DFPT permittivity and Born charges with their ground state (32 atoms, 162 k-points, 384-point k-mesh for the density and further k-points of its own for the field's response): 10 min on 32 vCPUs (Intel Xeon).", "pydefect, finite-size charge corrections, 11 runs: 2 s each on 4 vCPUs (AMD EPYC), summing to 22 s.", "Its runs, timed or not, include those on the perfect crystal, and any on an element, but not those behind its hull of competing phases."]}}